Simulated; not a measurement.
{"formula": "Ti4InC2Te", "space_group": "P-6m2", "property": "plasma frequency and Fermi velocity", "method": {"name": "r²SCAN", "program": "The DFT code and BoltzTraP2 26.3.1", "known_error": "In our tests on 28 metals, its plasma frequencies missed the measured ones by 13% in the median and were mostly too high, most of all in the magnets Fe and FeSn, at 1.7 and 2.6 times the measured."}, "notes": ["BoltzTraP2 interpolated the bands from 2320 irreducible k-points. The sums over the Fermi surface are at 300 K, without spin–orbit coupling. The plasma frequency is Drude's, unscreened. All electrons are taken to have one mean free path λ, which isn't calculated. Correlations that make electrons heavier are left out."], "structure": {"cell": {"a": 3.241, "c": 13.284}, "sites": [["Ti", "2g", 0, 0, 0.3428], ["Ti", "2h", "1/3", "2/3", 0.1803], ["In", "1a", 0, 0, 0], ["C", "2i", "2/3", "1/3", 0.2604], ["Te", "1d", "1/3", "2/3", 0.5]], "relaxed_in": "r²SCAN", "starting_structure": "a calculated one from the Open Quantum Materials Database"}, "values": {"plasma_frequency_eV": 2.92, "rms_fermi_velocity_1e5_m_per_s": 4.22, "resistivity_times_mean_free_path_1e-16_ohm_m2": 24.9, "lowest_plasma_frequency_eV": 1.7, "highest_plasma_frequency_eV": 3.37, "resistivity_times_mean_free_path_along_best_axis_1e-16_ohm_m2": 18.5, "resistivity_times_mean_free_path_along_worst_axis_1e-16_ohm_m2": 78.3}, "ground_state": {"method": "r²SCAN", "program": "dft", "energy_above_hull_meV_per_atom": 89, "magnetic_order": "none"}, "notes_on_the_results": {"notes": ["The plasma frequency is 3.37 eV in the ab plane and 1.70 along c, with a root mean square of 2.92. On their own k-mesh, these sums have 0.28 states per eV and atom at the Fermi level.", "The resistivity times λ is 18.5 × 10⁻¹⁶ Ω m² in the ab plane and 78.3 along c, with a harmonic mean of 24.9."]}, "run_times": {"this_property": ["r²SCAN single point with band energies, 2 runs (8 atoms, 432 k-points): 17 s (bands at 72 k-points) and 17 s (bands at 132 k-points) on 4 vCPUs (AMD EPYC).", "r²SCAN single point with band energies, 8 runs (8 atoms, 432 k-points): from 10 s (bands at 320 k-points) to 21 s (bands at 1,160 k-points) on 16 vCPUs (AMD EPYC), summing to 2.1 min.", "BoltzTraP2, band interpolation and Boltzmann transport, 5 runs (8 atoms, 7 bands): from 6 s (72 irreducible k-points) to 57 s (2,320 irreducible k-points) on 4 vCPUs (AMD EPYC), summing to 90 s.", "Together these used 43 vCPU-minutes."]}}